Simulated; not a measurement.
{"formula": "NbCr2", "space_group": "Fd-3m", "property": "relaxed structure and ground state", "method": {"name": "LDA", "program": "dft", "in_general": "The crystal is relaxed with density functional theory in a plane-wave PAW code, using LDA, the local density approximation, with spin. DFT starts from a learned potential's guess (PET-MAD or PET-OMat) where that lies near the starting structure, and from the starting structure too where the guess goes far. A few collinear magnetic orders are tried wherever a moment survives, and the relaxation keeps the starting symmetry unless such an order lowers it. All this is at 0 K, for perfectly ordered crystals, without zero-point energy, spin–orbit coupling, a Hubbard U or long-range dispersion forces.", "caveats": ["Its PAW files were made for PBE, and in tests two programs' LDA formation energies typically differed by 0.01 eV per atom, and by 0.02 in oxides."]}, "values": {"volume_Å3_per_atom": 13.19, "density_g_per_cm3": 8.27, "formation_energy_eV_per_atom": -0.017, "band_gap_eV": 0.0, "magnetic_order": "none"}, "structure": {"origin_choice": 2, "cell": {"a": 6.815}, "sites": [["Nb", "8a", 0.125, 0.125, 0.125], ["Cr", "16d", 0.5, 0.5, 0.5]], "relaxed_in": "LDA", "starting_structure": "a measured one from the Crystallography Open Database", "before_relaxation": {"space_group": "Fd-3m", "origin_choice": 2, "cell": {"a": 6.974}, "sites": [["Nb", "8a", 0.125, 0.125, 0.125], ["Cr", "16d", 0.5, 0.5, 0.5]]}}, "measured": ["Measured at an unlisted temperature: a = 6.974 Å (Izvestiya Akademii Nauk SSSR, Neorganicheskie Materialy 1, 2205, 1965; COD 1524739). The relaxed volume is 6.7% smaller."], "notes_on_the_results": {"notes": ["Relaxed NbCr₂: space group Fd-3m, 6 atoms in the primitive cell, 13.19 Å³ per atom, 8.27 g/cm³", "Neighbours: Nb has 12 Cr at 2.83 Å and 4 Nb at 2.95 Å. Cr has 6 Cr at 2.41 Å and 6 Nb at 2.83 Å [icosahedron].", "Formation energy: −0.017 eV per atom, from bcc Nb (space group Im-3m) and bcc Cr (space group Im-3m).", "Magnetism: no moments. No lower state came from starting with parallel or opposed spins.", "Band gap (LDA): none, so it is a metal. The density of states at the Fermi level, averaged over about 0.1 eV, is 1.28 per eV per atom."]}, "run_times": {"this_calculation": ["LDA single point, 18 runs: from 2 s (6 atoms, 432 k-points, light settings) to 43 s (12 atoms, 256 k-points, spin-polarised, light settings) on 4 vCPUs, summing to 5.1 min.", "LDA relaxation (6 atoms, 8×8×8 k-mesh, 3 steps): 9 s on 4 vCPUs (Intel Xeon).", "LDA single point with band energies (6 atoms, 8×8×8 k-mesh, bands at 108 k-points): 7 s on 4 vCPUs (Intel Xeon).", "Together these used 21 vCPU-minutes."]}}